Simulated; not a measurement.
{"film": "amorphous Ga–Zn oxide (Ga:Zn = 2:1)", "defect": "a doubly ionised oxygen vacancy", "series": "Oxygen vacancies in whole cells of amorphous In–Ga–Zn oxides, from film to film", "method": "Plane-wave PAW DFT in our DFT code, at the one k-point (¼, ¼, ¼) and at the film's own fixed lattice. r²SCAN found the structures, with the middle of a smooth cutoff at 330 eV in the searches and then at 540 eV. HSE06, DD-PBE0 and HISS are single points at those structures, at 510 eV. DD-PBE0 has 1/ε∞ = 0.313 of exact exchange, by the film's calculated ε∞, and HISS is a double range-separated hybrid. An even number of electrons was relaxed without spin, and then tested for a lower magnetic state in r²SCAN, but not in the hybrids. \"HSE06, relaxed\" has each structure converged again in HSE06. The search alone was at the k-point (½, ½, ½). A site is named by the metals about its O in the perfect film. A vacancy's site is the O's place that is left over when all O are matched to those by the least movement. The vacancy was relaxed at every O, and again with each near O halfway into it. Further starts came from a learned potential, which relaxed nine hard shakes at every O, and annealed the 16 lowest sites for 16 ps at up to 900 K. The neutral vacancy was relaxed at every O and about the lowest ionised forms, with metals drawn together, but had no anneal of its own, which may raise the level. A neutral form counts only if it keeps its electrons, though one that gives them to the conduction band may lie lower. A minimum or a hop wasn't kept if its atoms that move over 0.5 Å (16 or more, for a neutral form) form a chain across the cell, and so join their own images. A glass can relax for good when it's disturbed. So at low or limiting minima the defect was undone and the film relaxed, and any gain of over 0.05 eV was added back there, and at each minimum that is nearer to that film than to the first. That test can miss a gain, so a low site may still owe some of its depth to one. It can also find a gain that a form hadn't taken, which puts that form too high. A vacancy's O was put back in its own place and in other holes, 24 of them for the lowest sites. A minimum's chain across the cell was counted from the first film. But once the search had ended, up to two refused minima of charge +2 were tested further, if they lay over 0.05 eV under the lowest and had no chain as counted from a film that had relaxed for good. Each was kept if it stayed that low after more tests for a gain, and also after allowing for its change against plain vacancies in a cell four times as large. A gain that those tests found was also added back at any kept minimum that is nearer to its film than to every earlier one. The table's energies are r²SCAN single points at 540 eV on the search's structures. An O's lowest minimum may also be one that the search for hops came upon, and the low sites were searched hardest. The cell's lowest were relaxed again at 540 eV. A linear fit of ours, of the hybrids' energies to interatomic distances, then picked any further minima of charge +2 that a hybrid might put under the lowest, and up to three of those were converged too. One was passed over if it lay in another relaxed film, or if its own or a neighbour's undoing showed a gain in r²SCAN, or by that fit one of over half its depth in a hybrid. No value is the fit's. A formation energy has the Fermi level at the same method's conduction edge, with the atoms at rest, counts O from ½O₂ and H from ½H₂, and has Kumagai and Oba's correction for a charge's images, as the mean over the cell's converged structures at that charge. The level is the Fermi level at which the lowest forms that were found at the two charges tie, wherever they lie in the cell. It's counted from that edge, so one in the gap is negative. Lengths, charges and harmonic wavenumbers are r²SCAN's. In, Ga and Zn count as bonded to O within 2.65, 2.35 and 2.5 Å, and to H within 2.45, 2.2 and 2.25. A bond to O is broken or made if it passes that by 0.15 Å on both sides.", "film's_making": "The film is modelled by 8 cubic, periodic and stoichiometric cells of 168 atoms, with no surface and no hydrogen of their own. A learned potential cooled each from a melt, at 10 K/ps from 1,900 to 700 K, at no pressure. r²SCAN relaxed the cells to zero pressure, though a cube keeps a shear stress of about 1 GPa, and aged them: it put a vacancy (neutral, and +2) or a proton at each O, or a hydride beside each metal atom, relaxed, undid that and relaxed again, and kept any form that was over 0.04 eV lower with no O–O or metal–metal bond. A wider search can still find lower ones. A sputtered or ALD film isn't made so, and its structure may differ.", "known_errors": "In six cells of different compositions, r²SCAN's search for the ionised vacancy went on with more starts at every O, about 65% more hops and a longer anneal at 1,000 K, which lowered the lowest site in two, by 0.05 and 0.15 eV (2 and 10% of the long-range barrier). None of those cells was of lowered density. A minimum that is nearer to several relaxed films than to the first takes the greatest of their gains, which may be too much. At the search's own sites every method takes r²SCAN's gain, which the lowest has in about a third of the cells. Some of a site's depth in a hybrid may be a gain of the film's that r²SCAN lacks. The remaining tests were of defects at single sites in such films. Forms in five compositions were relaxed again in cells eight times as large, in r²SCAN at the lower cutoff and with no new search. Some bare vacancies then gave their electrons to the band, and fell by 0.4 to 1.5 eV (30% of r²SCAN's gap or more), so the small cell can hold forms that a film wouldn't. They were all three neutral ones whose filled level lay within 0.3 eV of the conduction edge, three of 13 from there to 0.7, and seven of nine at +1 within 0.6, but none of 13 deeper forms. With electrons kept at the defect, 39 levels moved by 0.05 eV (root mean square; 4% of that gap), and 81 formation energies by 0.06, but 20 others, in which more than five atoms move over 0.5 Å, by 0.18 (15%). At the same structures, 16 r²SCAN levels differed in VASP by 0.04 eV, and 40 formation energies by 0.07 (root mean squares; 3 and 5% of the gap). From each method's conduction edge, 29 levels lay on average 0.57 eV higher in r²SCAN than in the RPA with G₀W₀'s edge, and 0.40 higher in HSE06 (19 and 14% of G₀W₀'s gap). DD-PBE0's and HISS's differed from the RPA's by 2 and 5% of it (root mean squares), though their gaps are 17% wider.", "lab_check": "We found no measured thermodynamic level or formation energy of this defect in an amorphous film, so those and their trends with composition are unchecked. In crystalline ZnO, each method makes the vacancy deep, with no stable +1 charge, as is observed. Its filled level's depth there was 32% (1.0 eV) less than its absorption peak's energy in HSE06, which misses our bar of 0.8 eV, and 9 to 11% less in DD-PBE0 and HISS. With no bar set, 53 neutral vacancies' filled levels in amorphous InGaZnO₄ were compared with the mean optical depths of states in two sorts of transistor, which were put down to vacancies only by comparison with DFT. On average HSE06's were 17 and 31% too shallow, DD-PBE0's 36 and 13% too deep, and HISS's within 15%. HSE06's gap of amorphous InGaZnO₄ is 21% under measured ones, and DD-PBE0's and HISS's are 8 to 9% over.", "cell": {"name": "cell 5", "atoms": "Ga48 Zn24 O96", "side_Å": 12.79, "film's_density_g/cm³": 5.08, "defects_per_cm³": "5e+20"}, "table_in_r²SCAN": {"columns": "the O that was taken out and its metals; after a plain relaxation, the O whose place is vacant, the furthest move of an atom in Å and the energy; and the energy of the lowest minimum that was found with the first O's place vacant. Energies are in eV, over the table's lowest.", "rows": ["72 Ga2Zn 72 1.2 1.22 1.22", "73 Ga3 73 0.8 2.89 2.43", "74 Ga2Zn2 74 1.1 2.70 2.70", "75 Ga2Zn 75 1.1 0.51 0.00", "76 Ga2Zn 76 1.3 2.56 2.30", "77 Ga2Zn 77 1.0 3.18 3.10", "78 Ga2Zn2 78 1.5 2.19 1.62", "79 Ga3 79 1.0 1.05 0.12", "80 GaZn2 80 0.8 1.48 1.48", "81 Ga2Zn 144 1.6 1.42 0.73", "82 Ga2Zn 82 0.8 2.94 2.52", "83 Ga3Zn 83 1.1 1.67 1.67", "84 Ga3 84 1.0 0.90 0.89", "85 Ga2Zn 85 1.5 1.69 1.69", "86 Ga2Zn 86 1.2 2.20 2.20", "87 Ga2Zn 87 0.9 2.59 2.26", "89 GaZn2 89 0.8 1.79 0.66", "90 Ga2Zn 90 1.1 1.65 1.25", "91 Ga2Zn 89 1.9 1.56 3.15", "92 Ga2Zn 97 1.8 1.64 1.76", "93 Ga2Zn2 93 1.0 2.20 2.19", "94 Ga2Zn 94 1.4 2.69 2.10", "96 Ga3 96 0.9 1.26 0.94", "97 Ga2Zn 84 1.4 0.90 1.54", "98 GaZn2 98 0.9 3.42 3.24", "99 Ga2Zn 99 1.0 1.85 1.35", "100 Ga3 100 0.6 2.17 1.95", "101 Ga2Zn 101 1.1 1.11 0.71", "102 Ga2Zn 102 1.0 2.30 2.30", "103 Ga2Zn2 103 0.8 2.39 2.39", "104 Ga2Zn 104 1.0 2.67 2.59", "105 Ga2Zn 105 0.9 2.10 1.40", "106 Ga3Zn 106 0.8 1.39 1.32", "107 Ga3 107 0.9 2.33 1.85", "108 GaZn2 108 1.3 0.60 0.39", "109 Ga2Zn 109 0.9 1.85 1.85", "110 Ga2Zn 110 1.1 1.79 0.34", "111 Ga2Zn 111 0.6 3.27 2.99", "112 Ga3Zn 112 1.5 0.02 0.02", "113 Ga2Zn 113 1.6 1.54 1.54", "114 Ga2Zn 114 1.3 0.88 0.33", "115 GaZn2 115 1.2 1.77 1.32", "116 Ga2Zn 150 1.7 2.02 none", "117 Ga2Zn 117 0.8 2.51 2.51", "118 Ga2Zn2 118 0.7 2.04 1.62", "119 GaZn2 119 0.9 1.76 1.76", "120 Ga2Zn 89 1.7 2.95 2.36", "122 Ga2Zn 122 1.0 1.26 1.26", "123 Ga2Zn 123 1.0 1.72 1.72", "124 Ga3 124 0.8 0.64 0.10", "125 Ga3 125 1.4 1.86 1.64", "126 GaZn3 97 1.9 1.54 1.70", "127 GaZn3 127 1.1 1.75 1.72", "128 Ga2Zn 89 1.5 1.12 0.43", "129 Ga2Zn 79 1.5 2.04 2.16", "130 Ga2Zn 130 1.1 2.84 2.81", "131 GaZn2 131 1.3 1.62 1.62", "132 Ga2Zn 132 0.6 1.97 1.50", "133 Ga3 133 0.8 3.37 3.10", "134 Ga2Zn 134 1.3 1.83 1.45", "135 Ga2Zn 135 0.7 3.52 3.52", "136 Ga3Zn 136 0.7 2.07 2.07", "137 Ga3 137 1.1 2.81 2.81", "138 Ga2Zn 138 1.4 2.56 2.56", "139 Ga3 139 1.2 2.50 1.44", "140 GaZn3 140 1.3 1.19 1.19", "141 GaZn2 141 0.8 1.06 0.81", "142 Ga2Zn2 142 1.4 1.23 0.91", "143 Ga3Zn 143 0.7 1.64 1.06", "144 Ga4 144 0.7 0.90 0.39", "145 Ga3 145 1.5 2.70 2.70", "147 GaZn2 147 1.0 1.62 1.38", "148 Ga2Zn 148 1.1 2.93 2.93", "149 Ga2Zn2 149 1.3 1.35 1.35", "150 Ga3Zn 150 1.2 0.68 0.21", "151 GaZn2 151 1.1 1.31 0.33", "153 Ga2Zn 108 2.0 0.72 0.80", "154 Ga3 154 1.0 2.81 2.61", "155 Ga3 155 0.8 2.23 2.23", "156 Ga2Zn 156 0.8 1.35 1.35", "157 Ga2Zn2 157 0.9 1.32 1.32", "158 Ga3 158 1.2 2.44 2.06", "159 Ga2Zn 159 1.5 0.89 0.39", "160 Ga2Zn 160 0.8 3.43 3.09", "161 Ga3 161 1.5 1.75 1.75", "162 Ga3 162 1.1 2.31 2.31", "163 Ga3 163 1.4 3.50 3.39", "164 Ga2Zn 164 1.2 1.50 1.13", "165 Ga2Zn2 165 1.2 1.90 1.90", "166 Ga2Zn 166 0.6 3.50 2.37", "167 Ga3 167 0.8 2.43 2.06"], "after_a_plain_relaxation": {"mean_eV": 1.94, "standard_deviation_eV": 0.79, "mean_by_metals_eV": {"Ga3Zn": "1.24 at 6 sites", "GaZn3": "1.50 at 3 sites", "GaZn2": "1.64 at 10 sites", "Ga2Zn2": "1.92 at 9 sites", "Ga2Zn": "2.04 at 44 sites", "Ga3": "2.21 at 19 sites"}}}, "O_whose_plain_relaxation_failed_or_spanned_the_cell": {"Ga2Zn": 3, "Ga3Zn": 1}, "cell's_gap_eV": {"r²SCAN": 2.04, "HSE06": 3.27, "DD-PBE0": 4.62, "HISS": 4.23, "HSE06, relaxed": 3.29}, "lowest_at_charge_+2": [{"site": "O 75 (Ga2Zn)", "its_metals_in_the_perfect_film_(and_how_many_O_each_has)": "Zn at 1.86 Å (4 O), Ga at 1.89 Å (5 O), Ga at 1.92 Å (5 O)", "film's_change": {"furthest_move": "O by 1.55 Å", "move_over_0.5_Å": "7 O, 2 Ga and 2 Zn", "bonds_broken": "4 Ga–O and 4 Zn–O", "bonds_made": "4 Ga–O and 2 Zn–O"}, "atoms_within_3.5_Å_xyz": "Zn 0.77 0.10 1.50; O 1.94 -0.16 -0.09; O -0.30 1.55 -1.26; Ga 1.41 0.98 -1.34; O -0.52 1.58 1.72; Ga -1.36 2.14 0.15; O -0.20 -1.50 2.07; O -2.25 -0.67 -1.55; O 0.13 -2.69 -1.11; Ga -1.66 -2.38 -1.01; Zn -1.47 0.67 -2.69; Ga -2.04 -1.69 1.97; O 1.79 0.10 -2.91; O 2.52 0.21 2.37", "formation_energy_eV": {"r²SCAN": 3.08, "HSE06": 3.43, "DD-PBE0": 4.57, "HISS": 4.26, "HSE06, relaxed": 3.47}}, {"site": "O 112 (Ga3Zn)", "its_metals_in_the_perfect_film_(and_how_many_O_each_has)": "Ga at 1.95 Å (5 O), Ga at 1.97 Å (5 O), Ga at 2.00 Å (5 O), Zn at 2.09 Å (4 O)", "film's_change": {"furthest_move": "O by 1.47 Å", "move_over_0.5_Å": "12 O, 3 Zn and 4 Ga", "bonds_broken": "3 Ga–O and 7 Zn–O", "bonds_made": "4 Ga–O and 4 Zn–O"}, "atoms_within_3.5_Å_xyz": "O 0.33 -1.01 0.95; Ga -0.89 0.21 1.67; Zn -0.81 -1.38 -1.11; Ga 1.84 -1.00 -0.03; O -0.87 1.80 0.70; O -1.35 0.40 -1.75; Ga -0.37 1.93 -1.12; O 1.13 -1.60 -1.58; O -2.59 -0.20 1.27; O 1.10 1.32 -2.42; O 2.94 0.49 -0.22; O -1.81 -2.69 -0.19; O -0.10 -0.11 3.30; Ga 1.27 -0.47 -3.02; O 1.12 3.08 -0.58; Zn 1.02 -1.67 2.82", "formation_energy_eV": {"r²SCAN": 3.09, "HSE06": 3.41, "DD-PBE0": 4.56, "HISS": 4.32, "HSE06, relaxed": 3.45}, "notes": ["Here or in a minimum beside it the film itself has relaxed for good, for which 0.06 eV, from the search, was added to every method's energy."]}, {"site": "O 112 (Ga3Zn)", "its_metals_in_the_perfect_film_(and_how_many_O_each_has)": "Ga at 1.95 Å (5 O), Ga at 1.97 Å (5 O), Ga at 2.00 Å (5 O), Zn at 2.09 Å (4 O)", "film's_change": {"furthest_move": "O by 1.48 Å", "move_over_0.5_Å": "8 O, 2 Zn and 3 Ga", "bonds_broken": "2 Ga–O and 4 Zn–O", "bonds_made": "4 Ga–O and 3 Zn–O"}, "formation_energy_eV": {"r²SCAN": 3.1, "HSE06": 3.42, "DD-PBE0": 4.55, "HISS": 4.3, "HSE06, relaxed": 3.46}, "notes": ["Here or in a minimum beside it the film itself has relaxed for good, for which 0.06 eV, from the search, was added to every method's energy."]}, {"site": "O 112 (Ga3Zn)", "its_metals_in_the_perfect_film_(and_how_many_O_each_has)": "Ga at 1.95 Å (5 O), Ga at 1.97 Å (5 O), Ga at 2.00 Å (5 O), Zn at 2.09 Å (4 O)", "film's_change": {"furthest_move": "O by 1.47 Å", "move_over_0.5_Å": "10 O, 2 Zn and 4 Ga", "bonds_broken": "4 Ga–O and 3 Zn–O", "bonds_made": "7 Ga–O and 2 Zn–O"}, "atoms_within_3.5_Å_xyz": "O 0.48 -1.11 0.97; Ga -0.82 0.01 1.60; O 1.09 0.68 -1.37; Ga -0.40 1.77 -0.97; Ga 1.88 -0.81 -0.21; O -0.84 1.76 0.92; O -1.61 0.36 -1.61; Zn -1.12 -1.50 -1.42; O -2.56 -0.30 1.42; O 3.11 0.59 0.17; Ga 1.18 -0.40 -2.94; O 1.98 -1.79 -1.77; O -1.75 -2.73 -0.15; O 0.04 0.04 3.30; O 1.09 3.11 -0.61; Zn 1.23 -1.72 2.71", "formation_energy_eV": {"r²SCAN": 3.16, "HSE06": 3.53, "DD-PBE0": 4.76, "HISS": 4.66}}, {"site": "O 112 (Ga3Zn)", "its_metals_in_the_perfect_film_(and_how_many_O_each_has)": "Ga at 1.95 Å (5 O), Ga at 1.97 Å (5 O), Ga at 2.00 Å (5 O), Zn at 2.09 Å (4 O)", "film's_change": {"furthest_move": "O by 1.47 Å", "move_over_0.5_Å": "11 O, 2 Zn and 5 Ga", "bonds_broken": "4 Ga–O and 4 Zn–O", "bonds_made": "7 Ga–O and 3 Zn–O"}, "atoms_within_3.5_Å_xyz": "O 0.47 -1.10 0.97; Ga -0.85 0.00 1.61; O 1.06 0.70 -1.36; Ga 1.86 -0.75 -0.20; Ga -0.44 1.76 -0.94; O -0.88 1.74 0.94; O -1.64 0.35 -1.60; Zn -1.13 -1.50 -1.42; O -2.60 -0.31 1.45; O 3.09 0.66 0.20; O 1.98 -1.72 -1.77; Ga 1.16 -0.36 -2.96; O -1.75 -2.72 -0.15; O 0.00 0.00 3.31; O 1.05 3.12 -0.57; Zn 1.21 -1.73 2.70", "formation_energy_eV": {"r²SCAN": 3.17, "HSE06": 3.52, "DD-PBE0": 4.75, "HISS": 4.64, "HSE06, relaxed": 3.56}}], "lowest_at_charge_0,_from_216_starts": [{"site": "O 101 (Ga2Zn)", "trapped_electrons": {"of_the_highest_filled_level": "Ga with 3 O has 27% (and gains 0.93 e), Zn with 3 O has 17% (and gains 0.32 e)", "closest_of_those_metals": "Ga–Zn at 2.48 Å, against 3.34 in the perfect film"}, "film's_change": {"furthest_move": "O by 1.09 Å", "move_over_0.5_Å": "7 O, 3 Zn and 2 Ga", "bonds_broken": "1 Ga–O and 4 Zn–O", "bonds_made": "2 Ga–O and 6 Zn–O"}, "formation_energy_eV": {"r²SCAN": 3.05}, "notes": ["Here or in a minimum beside it the film itself has relaxed for good, for which 0.20 eV, from the search, was added to every method's energy."]}, {"site": "O 101 (Ga2Zn)", "trapped_electrons": {"of_the_highest_filled_level": "Ga with 3 O has 27% (and gains 0.95 e), Zn with 3 O has 17% (and gains 0.31 e)", "closest_of_those_metals": "Ga–Zn at 2.50 Å, against 3.34 in the perfect film"}, "film's_change": {"furthest_move": "Zn by 1.00 Å", "move_over_0.5_Å": "2 Zn, 3 O and 2 Ga", "bonds_broken": "1 Ga–O and 3 Zn–O", "bonds_made": "2 Ga–O and 3 Zn–O"}, "notes": ["Here or in a minimum beside it the film itself has relaxed for good, for which 0.22 eV, from the search, was added to every method's energy."]}], "level_(+2/0)_from_the_conduction_edge_eV": {"r²SCAN": -0.01, "HSE06": -0.27, "DD-PBE0": -0.76, "HISS": -0.43, "HSE06, relaxed": -0.29}, "methods_agree_on_its_sign": true, "notes": ["The defect was undone at 53 minima of charge +2, and gains of up to 0.45 eV were added back at 120 of all 644."], "run_times": ["rough r²SCAN relaxations of a search, in our DFT code, 38 runs (167 to 168 atoms): 62 to 1,699 s each on 4 vCPUs (AMD EPYC, Intel Xeon).", "rough r²SCAN relaxations of a search, in our DFT code, 53 runs (167 atoms): 25 to 59 s each on one H200.", "rough r²SCAN relaxations of a search, in our DFT code, 3 runs (167 atoms): 27 to 29 s each on one H100.", "relaxations with a learned potential, and not DFT, 2 runs (167 atoms): 66 to 84 s each on one shared H100.", "anneals by molecular dynamics, and relaxations with a learned potential, and not DFT, 2 runs (167 atoms): 187 to 396 s each on one shared H100.", "r²SCAN single points at the search's sites, with the search for lower states, in our DFT code, 7 runs (167 atoms): 61 to 92 s each on one H100.", "rough r²SCAN relaxations of a search, in our DFT code, 27 runs (167 atoms): 280 to 1,033 s each on 8 vCPUs (AMD EPYC, AMD EPYC 9755, Intel Xeon).", "r²SCAN relaxation and single point, in our DFT code, 10 runs (167 to 168 atoms): 255 to 484 s each on 8 vCPUs (AMD EPYC 9755, Intel Xeon).", "single points in HSE06, DD-PBE0, HISS, with the search for lower states, in our DFT code, 11 runs (167 to 168 atoms): 36 to 69 s each on one H100.", "HSE06 relaxation and single point, in our DFT code, 10 runs (167 to 168 atoms): 19 to 27 s each on one H100.", "single points in r²SCAN, HSE06, DD-PBE0, HISS, with the search for lower states, in our DFT code (168 atoms): 124 s on one H100.", "single points in HSE06, with the search for lower states, in our DFT code (168 atoms): 37 s on one H100.", "the whole cell's rough r²SCAN force constants, by finite differences, in our DFT code, 8 runs (167 atoms): 108 to 167 s each on one H100.", "r²SCAN saddle search and single point, in our DFT code (167 atoms): 438 s on 8 vCPUs (AMD EPYC 9755).", "HSE06 saddle search and single point, in our DFT code (167 atoms): 23 s on one H100.", "the molecule O₂ in each method, in our DFT code (2 atoms): 43 s on one H200."]}